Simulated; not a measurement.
{"material": "Fm-3m YB₁₂(100) on P4₂/n Nb₃Si(100)", "family": "joints between two conductors", "design": {"substrate": "Nb3Si", "film": "YB12", "fit": 1}, "method": "One abrupt interface between two stoichiometric slabs in vacuum, at 0 K, with the film strained to the substrate. Indices are on the axes of each space group's standard setting. Each crystal was relaxed beforehand in r²SCAN+rVV10 in VASP. The learned potential PET-MAD ranked its faces and endings, and with D3 chose the arrangement, and but for magnetic metals and some other magnets set the film's thinning and inner displacements and each slab's far face, which DFT holds as they are. r²SCAN+rVV10 in our DFT code (PAW, 480 eV, dipole correction) relaxed up to 6 Å on each side of the interface, and the same atoms of each slab alone, for up to three pairs of endings. The values are those of the pair with the highest work of separation less the cost of its two cuts, which is the potential's less what the bare slabs gain in DFT.", "check_against_measurements": {"summary": "The works were compared with published values for 30 pairs. The 6 pairs of solid elements, whose values rest on estimated surface energies, were 0.27 J/m² off (root mean square), but the 24 of a metal on a carbide, nitride or boride, mostly measured as liquid drops and then raised by 28% (the median by which the solid metals' calculated surface energies exceed their liquids' measured surface tensions), were 1.3 J/m² too high on average, and their differences hardly beat predicting none (1.15 against 1.26 J/m²). The work functions of 41 faces, nearly all of elements, were 0.31 eV off, and 0.11 eV too low on average. Works between other compounds, and the distance, are unchecked. About a fifth of the library was added after this comparison: most of its magnets, ordered alloys and semimetals, every crystal of over 24 atoms, and those with Pr, Nd or a noble gas.", "properties": {"work of separation": {"bar": "missed, with an error in a change of 1.18 J/m², against a bar of 0.45 and 1.44 for predicting no change", "least_change_taken_as_resolved": "1.45 J/m²"}, "contact potential": {"bar": "missed, with an error in a change of 0.41 eV, against a bar of 0.30 and 0.82 for predicting no change", "least_change_taken_as_resolved": "0.45 eV"}}}, "warnings": ["Only those faces of Nb₃Si that have small cells were tried, so it may have one of lower energy.", "Nothing tests how far the two crystals would react in time, or whether this interface could be grown. Other faces, endings or oxygen contents can give very different values."], "substrate": {"formula": "Nb3Si", "space_group": "P4_2/n", "lattice_lengths_A": [10.206, 10.206, 5.192], "face": "(100)", "cells_in_the_ending": 1, "outer_planes_before_relaxing": "Nb₂, NbSi at 0.8 Å, NbSi at 1.2 Å, Nb₂ at 1.9 Å", "on_the_relaxed_bare_face": "each element's outermost atom lies at a depth of 0.0 Å for Nb and 0.3 Å for Si", "bare_work_function_eV": 3.65}, "film": {"formula": "YB12", "space_group": "Fm-3m", "lattice_lengths_A": [7.488, 7.488, 7.488], "face": "(100)", "cells_in_the_ending": 1, "outer_planes_before_relaxing": "B₄, B₄ at 1.2 Å, YB₄ at 2.5 Å", "on_the_relaxed_bare_face": "each element's outermost atom lies at a depth of 0.0 Å for B and 2.6 Å for Y", "note": "The lattice lengths are the unstrained crystal's, and the bare levels the strained film's.", "bare_work_function_eV": 4.99}, "fit": "2 cells of YB₁₂(100) on 1 of Nb₃Si(100), with [011] along [001], in 53.0 Å² and 126 atoms; the film is strained by −1.9% and −3.6% in the plane and +1.4% along its normal", "values": {"work_of_separation_J_per_m2": 4.54, "shortest_distance_across_A": 2.04, "contact_potential_eV": 1.34}, "standard_errors": {"work_of_separation_J_per_m2": 0.01, "contact_potential_eV": 0.34}, "definitions": {"work_of_separation_J_per_m2": "The energy to part the interface into two relaxed slabs, with the film still strained.", "shortest_distance_across_A": "The shortest distance between an atom of the substrate and one of the film.", "contact_potential_eV": "The film's work function less the substrate's, on the bare faces that join.", "standard_errors": "Rough allowances for tied endings, a field in a slab, charge in r²SCAN's bands or a semimetal's gap on the k-mesh. They aren't statistical, and leave out the method's own error."}, "search": ["the learned potential PET-MAD, with D3's dispersion, relaxed 48 placings of 6 pairs of endings, and has a work of separation of 5.06 J/m² for this one", "Nb₃Si ends, before relaxing and in one cell of its face, in Nb₂, NbSi at 0.8 Å, NbSi at 1.2 Å, Nb₂ at 1.9 Å", "YB₁₂ ends, before relaxing and in one cell of its face, in B₄, B₄ at 1.2 Å, YB₄ at 2.5 Å"], "other_endings": ["in the same DFT with Nb₃Si ending in NbSi, Nb at 0.6 Å, Nb₂ at 1.2 Å, NbSi at 1.9 Å (the cut goes through a plane of Nb₂Si, and leaves it partly filled, with NbSi), which ranks 0.07 J/m² behind: contact potential +0.67 eV and work of separation 4.56 J/m², with a bare work function of 4.32 eV for Nb₃Si and B–Si nearest across (its joined cell's furthest atom, of Si, moved 1.14 Å)", "in the same DFT with Nb₃Si ending in Nb, Nb₂Si at 0.6 Å, Nb₂Si at 1.5 Å, Nb at 2.1 Å, which ranks 0.21 J/m² behind: contact potential +1.10 eV and work of separation 4.33 J/m², with a bare work function of 3.89 eV for Nb₃Si and B–Si nearest across (its joined cell's furthest atom, of B, moved 1.14 Å)", "another pair of endings ties with the first, in this ranking or in the potential's alone, so its values could have come first"], "bonding": "shortest distance across 2.04 Å (B–Si, the film's atom first); contacts within 1.17 times their covalent radii and 0.7 Å of both atoms' shortest: B–Si 9.4 per nm² at 2.04–2.20 Å, B–Nb 52.8 per nm² at 2.14–2.88 Å", "structure": {"cell_A": [[5.192, 0.0, 0.0], [0.0, 10.206, 0.0], [0.0, 0.0, 38.4]], "symbols": "Nb Nb Si Nb Nb Si Nb Nb Nb Nb Si Nb Nb Si Nb Nb Nb Nb Si Nb Nb Si Nb Nb Nb Nb Si Nb Nb Si Nb Nb Nb Nb Si Nb Nb Si Nb Nb Nb Nb Si Nb Nb Si Nb Nb Y B B B B B B B B B B B B Y B B B B B B B B B B B B Y B B B B B B B B B B B B Y B B B B B B B B B B B B Y B B B B B B B B B B B B Y B B B B B B B B B B B B", "substrate_atoms": 48, "positions_from_the_learned_potential_A": [[1.41, 5.13, 6.59], [0.08, 7.73, 7.32], [4.01, 5.23, 6.85], [2.7, 2.36, 7.3], [0.13, 3.15, 7.9], [3.84, 9.99, 7.68], [2.67, 7.22, 8.07], [1.27, 10.13, 8.41], [2.74, 4.26, 9.09], [0.1, 5.97, 9.17], [1.49, 2.07, 9.75], [4.04, 1.46, 9.79], [3.93, 8.75, 10.08], [1.34, 8.11, 10.14], [0.16, 4.07, 10.86], [2.73, 6.01, 11.0], [1.19, 0.13, 11.44], [2.67, 2.92, 11.92], [3.74, 0.29, 12.08], [0.07, 7.04, 12.16], [2.52, 8.27, 12.91], [4.05, 4.82, 12.99], [5.12, 2.18, 13.15], [1.42, 4.94, 13.6], [5.02, 9.34, 14.1], [2.42, 0.99, 14.22], [1.14, 7.2, 14.8], [3.77, 6.59, 14.92], [3.77, 3.61, 15.25], [1.14, 3.0, 15.37], [2.43, 9.21, 15.97], [5.04, 0.83, 16.01], [1.45, 5.26, 16.54], [5.15, 8.04, 17.02], [4.12, 5.43, 17.2], [2.45, 1.85, 17.27], [5.09, 3.0, 17.9], [3.79, 9.96, 18.08], [2.74, 7.35, 18.22], [1.19, 10.02, 18.88], [2.62, 4.23, 18.95], [0.38, 6.0, 19.35], [1.32, 2.19, 19.87], [3.77, 1.31, 20.19], [4.05, 8.85, 20.45], [1.54, 8.09, 20.46], [4.75, 3.77, 20.75], [3.36, 6.25, 20.9], [1.02, 6.04, 31.67], [2.1, 8.76, 31.79], [0.36, 8.66, 31.6], [3.42, 4.97, 31.81], [3.54, 6.67, 31.6], [4.56, 7.65, 30.58], [2.82, 4.27, 30.34], [4.56, 4.38, 30.54], [2.72, 7.65, 30.53], [0.15, 6.9, 29.27], [1.96, 5.1, 29.15], [0.2, 5.17, 29.27], [1.9, 6.84, 29.26], [3.64, 8.56, 27.96], [4.51, 6.04, 27.97], [2.8, 6.05, 27.95], [1.02, 7.71, 27.97], [1.0, 4.28, 27.95], [1.92, 5.14, 26.69], [0.16, 6.88, 26.68], [1.92, 6.88, 26.68], [0.16, 5.14, 26.69], [2.75, 4.32, 25.48], [4.53, 7.69, 25.46], [2.76, 7.72, 25.45], [4.5, 4.3, 25.5], [1.01, 6.0, 24.37], [1.86, 8.61, 24.16], [0.15, 8.59, 24.16], [3.58, 5.14, 24.2], [3.66, 6.82, 24.25], [4.25, 7.87, 22.78], [2.82, 4.2, 22.69], [4.55, 4.48, 22.95], [2.6, 7.48, 23.07], [0.07, 7.2, 21.56], [1.71, 4.85, 21.39], [0.23, 5.53, 21.89], [1.55, 6.6, 21.98], [1.02, 0.94, 31.67], [2.1, 3.65, 31.79], [0.36, 3.55, 31.6], [3.42, 10.07, 31.81], [3.54, 1.57, 31.6], [4.56, 2.55, 30.58], [2.82, 9.38, 30.34], [4.56, 9.48, 30.54], [2.72, 2.54, 30.53], [0.15, 1.8, 29.27], [1.96, 10.21, 29.15], [0.2, 0.06, 29.27], [1.9, 1.74, 29.26], [3.64, 3.46, 27.96], [4.51, 0.93, 27.97], [2.8, 0.95, 27.95], [1.02, 2.6, 27.97], [1.0, 9.39, 27.95], [1.92, 0.04, 26.69], [0.16, 1.78, 26.68], [1.92, 1.78, 26.68], [0.16, 0.04, 26.69], [2.74, 9.46, 25.44], [4.53, 2.57, 25.45], [2.76, 2.59, 25.44], [4.48, 9.42, 25.48], [1.03, 0.94, 24.23], [1.92, 3.5, 24.13], [0.2, 3.5, 24.2], [3.65, 0.05, 24.13], [3.67, 1.74, 24.16], [4.53, 2.71, 22.87], [2.94, 9.2, 22.73], [4.64, 9.54, 22.84], [2.75, 2.44, 22.87], [0.25, 1.87, 21.71], [2.19, 9.98, 21.34], [0.4, 0.2, 21.62], [1.92, 1.42, 21.74]], "relaxed_positions_A": [[1.41, 5.13, 6.59], [0.08, 7.73, 7.32], [4.01, 5.23, 6.85], [2.7, 2.36, 7.3], [0.13, 3.15, 7.9], [3.84, 9.99, 7.68], [2.67, 7.22, 8.07], [1.27, 10.13, 8.41], [2.74, 4.26, 9.09], [0.1, 5.97, 9.17], [1.49, 2.07, 9.75], [4.04, 1.46, 9.79], [3.93, 8.75, 10.08], [1.34, 8.11, 10.14], [0.16, 4.07, 10.86], [2.73, 6.01, 11.0], [1.19, 0.13, 11.44], [2.67, 2.92, 11.92], [3.74, 0.29, 12.08], [0.07, 7.04, 12.16], [2.52, 8.27, 12.91], [4.05, 4.82, 12.99], [5.12, 2.18, 13.15], [1.42, 4.94, 13.6], [5.02, 9.34, 14.1], [2.42, 0.99, 14.22], [1.14, 7.2, 14.8], [3.77, 6.59, 14.92], [3.77, 3.61, 15.25], [1.14, 3.0, 15.37], [2.47, 9.22, 15.99], [5.02, 0.83, 16.04], [1.5, 5.24, 16.55], [5.18, 8.06, 17.05], [4.15, 5.43, 17.18], [2.46, 1.84, 17.26], [5.13, 2.99, 17.89], [3.8, 9.96, 18.13], [2.75, 7.37, 18.21], [1.21, 10.03, 18.86], [2.66, 4.23, 18.99], [0.36, 6.01, 19.3], [1.36, 2.18, 19.89], [3.76, 1.34, 20.23], [4.02, 8.89, 20.52], [1.52, 8.11, 20.48], [4.85, 3.82, 20.67], [3.36, 6.25, 20.84], [1.01, 6.07, 31.73], [2.08, 8.78, 31.85], [0.35, 8.68, 31.66], [3.41, 5.0, 31.88], [3.53, 6.7, 31.67], [4.54, 7.68, 30.65], [2.81, 4.3, 30.4], [4.55, 4.41, 30.6], [2.7, 7.67, 30.59], [0.14, 6.93, 29.34], [1.95, 5.13, 29.21], [0.19, 5.2, 29.33], [1.88, 6.87, 29.32], [3.63, 8.59, 28.02], [4.5, 6.06, 28.03], [2.79, 6.08, 28.01], [1.01, 7.73, 28.03], [0.99, 4.31, 28.01], [1.91, 5.17, 26.75], [0.15, 6.91, 26.74], [1.9, 6.91, 26.74], [0.15, 5.17, 26.75], [2.72, 4.36, 25.52], [4.51, 7.71, 25.5], [2.74, 7.74, 25.51], [4.48, 4.34, 25.56], [0.99, 6.03, 24.4], [1.86, 8.62, 24.21], [0.16, 8.61, 24.22], [3.57, 5.17, 24.23], [3.65, 6.84, 24.28], [4.28, 7.9, 22.83], [2.83, 4.18, 22.69], [4.53, 4.52, 22.95], [2.62, 7.51, 23.06], [0.07, 7.23, 21.6], [1.72, 4.84, 21.45], [0.23, 5.57, 21.92], [1.59, 6.61, 21.99], [1.01, 0.97, 31.73], [2.08, 3.68, 31.85], [0.35, 3.58, 31.66], [3.41, 10.1, 31.88], [3.53, 1.6, 31.67], [4.54, 2.58, 30.65], [2.81, 9.41, 30.4], [4.55, 9.51, 30.6], [2.7, 2.57, 30.59], [0.14, 1.82, 29.34], [1.95, 10.23, 29.21], [0.19, 0.09, 29.33], [1.88, 1.77, 29.32], [3.63, 3.49, 28.02], [4.5, 0.96, 28.03], [2.79, 0.98, 28.01], [1.01, 2.63, 28.03], [0.99, 9.41, 28.01], [1.91, 0.07, 26.75], [0.15, 1.81, 26.74], [1.9, 1.81, 26.74], [0.15, 0.07, 26.75], [2.73, 9.49, 25.48], [4.51, 2.6, 25.5], [2.74, 2.62, 25.5], [4.48, 9.46, 25.53], [1.01, 0.95, 24.3], [1.88, 3.52, 24.19], [0.16, 3.54, 24.24], [3.65, 0.09, 24.19], [3.67, 1.77, 24.21], [4.43, 2.78, 22.85], [2.95, 9.24, 22.79], [4.64, 9.57, 22.91], [2.7, 2.44, 22.94], [0.21, 1.9, 21.74], [2.18, 10.0, 21.39], [0.39, 0.23, 21.7], [1.87, 1.45, 21.79]], "largest_force_eV_per_A": 0.075}, "run_times": ["structure search with the learned potential PET-MAD and D3 (126 atoms): 598 s on 16 vCPUs (AMD EPYC).", "r²SCAN+rVV10 relaxation of a slab in our DFT code, 7 runs (48 to 126 atoms): 104 to 381 s each on 16 vCPUs (Intel Xeon).", "r²SCAN+rVV10 single point of a slab in our DFT code, 7 runs (48 to 126 atoms): 41 to 260 s each on 16 vCPUs (Intel Xeon)."]}